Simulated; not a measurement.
{"defect": "Al in place of Hf", "place": "3.1 Å from the electrode's outer plane at interface 1, in the orthorhombic Hf₀.₅Zr₀.₅O₂", "stack": "orthorhombic Hf₀.₅Zr₀.₅O₂ between W(001) electrodes", "series": ["Al in place of the oxide's cation, in a stack of orthorhombic Hf₀.₅Zr₀.₅O₂ between W(001) electrodes, by its depth", "Impurities in place of the oxide's cation at interface 1, in a stack of orthorhombic Hf₀.₅Zr₀.₅O₂ between W(001) electrodes, by the element", "Al in place of the oxide's cation at the interface, for orthorhombic Hf₀.₅Zr₀.₅O₂ between electrodes, by the electrode"], "model": "The clean cell has 258 atoms and an area of 133 Å², with sides of 11.4 and 11.7 Å. It repeats the electrode and the oxide with no vacuum, so it's a shorted capacitor with two interfaces, whose outer planes of metal are 18.3 Å apart. The electrode is 6 atomic planes of bcc W(001). It's strained by +3.0% and −1.2% in the plane, to fit the oxide, which has r²SCAN's lattice. The oxide has its exact formula, with no further oxygen for the electrode. Its interior is polarised across the layers, from interface 2 towards interface 1, and its planes of Hf and Zr alternate. From interface 1 to 2, its planes of 10 cations have 10, 20, 20, 20, 20, 18 and 12 O atoms before, between and after them. At interface 2 the electrode has drawn O outwards, so that the oxide's outer layers there are rebuilt and have O vacancies of their own. The learned potential PET-MAD annealed its faces from 2200 K, with springs that kept the electrode whole and the layers from mixing. r²SCAN took the lowest of 3 such stacks, tried 14 local disturbances on it (none of the last round lowered it by over 0.06 eV), and relaxed its atoms and period. It is one model, and a real interface has many structures.", "method": "Plane-wave PAW DFT, with waves that fade out about a cutoff of 510 eV and end at 561, a shifted 2×2×1 k-mesh and 0.2 eV of Gaussian smearing, extrapolated to none. The meta-GGA r²SCAN relaxed all the atoms. The screened hybrid HSE06, the meta-GGA LAK and the GGA PBEsol are single points on its structures. Each functional's last run had a search for lower electronic states, and a free spin unless a note says otherwise. A hybrid gives the oxide the widest gap of these, and is the least suited to the metal. The learned potential PET-MAD relaxed 14 starts at this site. r²SCAN relaxed 3 of the resulting forms. Before r²SCAN's lowest form was chosen, another learned potential relaxed 64 distortions of the best so far, and r²SCAN relaxed 3 of the new forms that it gave. The lattice is the clean stack's. Every formation energy includes r²SCAN's step to a 4×4×1 mesh, which is +0.01 eV. The oxide's band edges are its bulk's in the same functional, lined up by the potential at its inner atoms. The cell is neutral, so any charge on the defect comes from the electrodes, whose Fermi level sets it. Every value is for this cell's 7.5 × 10¹³ defects per cm², with no correction to a lone defect. Inside the oxide that density favours smaller charges, lowers a positive defect's levels and raises a negative one's. No value has vibrations or temperature.", "known_errors": "Against 10 measured barriers for electrons, in stacks with stoichiometric interfaces, HSE06 was 1.34 eV off on average (42% of their size), mostly too low. That failed our check, as it did no better between like cases than predicting no change. Against 8 measured barriers for electrons, in stacks with oxidised interfaces, HSE06 was 0.80 eV off on average (25% of their size), mostly too low. That failed our check, as it did no better between like cases than predicting no change. A defect's shift of the barrier had the measured sign in 9 of 9 cases in HSE06, as a median over sites, though 7 of those medians were under 0.1 eV. No formation energy or size of a shift was checked. Where this model's barriers differ from a real gate's, a defect inside the oxide can take another charge there, and its energy differs by about its charge times that. In r²SCAN, doubling the cell's area (at one k-point) lowered the formation energies of charged defects inside the oxide by 0.07 to 0.21 eV in HfO₂ (four cases, averaging 3.5% of their mean size) and by 0.4 to 0.5 eV in SiO₂ (three, 23%). It moved two in amorphous Al₂O₃ by −0.1 and +0.7 eV, the second of which had rebuilt the small cell's glass, and two at an interface by up to 0.06 eV. A harder search, from other random starts, agreed within 0.02 eV in 22 of 23 sampled cases, and lowered one O vacancy in a glass by 1.4 eV (23%). Both used only PET-MAD. Further starts from another learned potential lowered 5 of 50 cases by over 0.1 eV, by a median of 0.4 eV (19%) and up to 4.8, and the method says whether this case had those. No search annealed, so a lower form can still be missed, above all in a glass.", "notes": ["The barrier's shift is this form's, and not the defect's in general. In r²SCAN another form is 0.02 eV higher, and at this cell's density shifts it by +0.11 eV instead of −0.02.", "In PBEsol the oxide's inner atoms hold a little charge at the Fermi level, in the tails of the electrode's states or in states of their own.", "In LAK the spins of far atoms differ from the clean stack's, which adds noise to that energy."], "conventions": "A formation energy exchanges atoms with fcc Al and hcp Hf. A solid element has its r²SCAN structure and no spin, and a hybrid's energy for a metal is a doubtful zero. Edges and peaks count from the Fermi level, and the near atoms' places from the defect, with z rising through the oxide from interface 1 to 2. The barrier runs from the Fermi level to the oxide's conduction edge. The bands' shift fades towards a far electrode because the two are shorted. The barrier's shift follows that of the bands back to the nearer interface, and a positive one raises the electrode's effective work function. A peak is one in the density of Kohn–Sham states on the oxide's atoms near the defect, between −5 and +2.8 eV, and isn't a charge transition level. An orbital of both spins that lay wholly on those atoms would count as two states.", "the_site_in_the_clean_stack_in_r²SCAN": [{"atom": "Hf92", "bonds_angstrom": ["O 2.07", "O 2.18", "O 2.19", "O 2.21", "O 2.21", "O 2.25"], "bader_charge": 2.4}], "formation_energy_eV": {"HSE06": 2.07, "LAK": 2.08, "r²SCAN": 2.07, "PBEsol": 2.11}, "electron_barrier_of_the_clean_interface_eV": {"HSE06": 1.09, "LAK": 0.78, "r²SCAN": 0.76, "PBEsol": 0.59}, "shift_of_that_barrier_eV": {"HSE06": -0.02, "LAK": -0.04, "r²SCAN": -0.02, "PBEsol": -0.02}, "agreement_of_the_functionals": {"formation_energy": "the same sign in all, with a spread of 0.04 eV, or 2% of its mean size", "shift_of_the_barrier": "within 0.02 eV of zero in some, with a spread of 0.02 eV"}, "relaxed_structure": {"r²SCAN": {"bonds_angstrom": {"Al259": {"O82": 1.72, "O103": 1.79, "O111": 1.8, "O99": 1.81}}, "broken_bonds_angstrom": {"O82–Hf93": 3.13}, "largest_move_of_a_host_atom_angstrom": {"within 5 Å": 0.79, "beyond": 0.2}, "near_atoms_angstrom": {"Al259": [0.0, 0.0, 0.0], "O82": [0.78, -0.87, -1.26], "O103": [-0.22, 1.61, 0.76], "O111": [0.55, -0.99, 1.4], "O99": [-1.69, -0.53, 0.42], "O83": [-0.83, 1.96, -1.65], "O114": [2.41, 0.85, 0.94], "Zr119": [-1.92, 1.23, 1.95], "Zr122": [-1.08, -2.23, 1.89], "Zr123": [2.51, -1.12, 1.88], "Zr124": [1.41, 2.44, 1.86], "W75": [1.04, -1.15, -3.13], "W76": [-1.78, 0.71, -3.05], "O129": [-1.75, -0.46, 3.12], "Hf89": [-3.5, -0.7, -0.63], "O134": [-0.18, 1.72, 3.23], "O88": [-3.27, 1.17, -1.57]}}}, "other_minima_without_the_electronic_search": {"r²SCAN": [{"eV_higher": 0.17, "bonded_to": "three O and one W"}]}, "electrons": {"HSE06": {"oxide_edges_nearest_the_defect_in_the_clean_stack_eV": {"valence": -4.44, "conduction": 1.13}, "those_edges_as_the_layer_of_defects_shifts_them_eV": {"valence": -4.42, "conduction": 1.15}, "peaks_that_it_adds_in_that_gap": "none found", "bader_electrons_gained_by_the_electrode": -0.37, "bader_charges": {"Al259": 2.57, "O82": -1.47, "O103": -1.48, "O111": -1.48, "O99": -1.52}, "their_changes_from_the_clean_stack": {"O82": -0.11, "O103": -0.12, "O111": -0.13, "O99": -0.12}, "spin_on_the_near_atoms_muB": 0.0, "shift_of_the_oxide's_bands_eV_by_distance_from_that_interface": {"4 Å": 0.01, "7 Å": -0.01, "9 Å": -0.01, "12 Å": -0.01, "14 Å": 0.0}}, "LAK": {"oxide_edges_nearest_the_defect_in_the_clean_stack_eV": {"valence": -3.76, "conduction": 0.82}, "those_edges_as_the_layer_of_defects_shifts_them_eV": {"valence": -3.75, "conduction": 0.83}, "peaks_that_it_adds_in_that_gap": "none found", "bader_electrons_gained_by_the_electrode": -0.41, "bader_charges": {"Al259": 2.58, "O82": -1.49, "O103": -1.48, "O111": -1.47, "O99": -1.52}, "their_changes_from_the_clean_stack": {"O82": -0.12, "O103": -0.12, "O111": -0.14, "O99": -0.13}, "spin_on_the_near_atoms_muB": 0.1, "shift_of_the_oxide's_bands_eV_by_distance_from_that_interface": {"4 Å": 0.0, "7 Å": -0.02, "9 Å": -0.02, "12 Å": -0.02, "14 Å": 0.0}}, "r²SCAN": {"oxide_edges_nearest_the_defect_in_the_clean_stack_eV": {"valence": -3.65, "conduction": 0.8}, "those_edges_as_the_layer_of_defects_shifts_them_eV": {"valence": -3.64, "conduction": 0.81}, "peaks_that_it_adds_in_that_gap": "none found", "bader_electrons_gained_by_the_electrode": -0.38, "bader_charges": {"Al259": 2.58, "O82": -1.46, "O103": -1.47, "O111": -1.46, "O99": -1.5}, "their_changes_from_the_clean_stack": {"O82": -0.12, "O103": -0.13, "O111": -0.14, "O99": -0.13}, "spin_on_the_near_atoms_muB": 0.0, "shift_of_the_oxide's_bands_eV_by_distance_from_that_interface": {"4 Å": 0.02, "7 Å": -0.01, "9 Å": -0.01, "12 Å": -0.01, "14 Å": 0.0}}, "PBEsol": {"oxide_edges_nearest_the_defect_in_the_clean_stack_eV": {"valence": -3.25, "conduction": 0.63}, "those_edges_as_the_layer_of_defects_shifts_them_eV": {"valence": -3.23, "conduction": 0.64}, "peaks_that_it_adds_in_that_gap": "none found", "bader_electrons_gained_by_the_electrode": -0.34, "bader_charges": {"Al259": 2.52, "O82": -1.41, "O103": -1.42, "O111": -1.41, "O99": -1.45}, "their_changes_from_the_clean_stack": {"O82": -0.12, "O103": -0.14, "O111": -0.15, "O99": -0.14}, "spin_on_the_near_atoms_muB": 0.0, "shift_of_the_oxide's_bands_eV_by_distance_from_that_interface": {"4 Å": 0.02, "7 Å": -0.01, "9 Å": -0.01, "12 Å": -0.01, "14 Å": 0.0}}}, "run_times": ["search of the defect's forms with the learned potential PET-MAD (258 atoms): 168 s on 16 vCPUs (Intel Xeon).", "relaxation with r²SCAN, 7 runs (258 atoms): 137 to 1,700 s each on 16 vCPUs (AMD EPYC, AMD EPYC 9755, Intel Xeon Platinum 8488C).", "single point with r²SCAN, 4 runs (258 atoms): 420 to 2,761 s each on 32 vCPUs (AMD EPYC, AMD EPYC 9755, Intel Xeon).", "relaxations with a learned potential, and not DFT (258 atoms): 14 s on one shared H100.", "single point with HSE06, 2 runs (258 atoms): 244 to 371 s each on one H100.", "single point with LAK, 2 runs (258 atoms): 1,555 to 4,406 s each on 32 vCPUs (AMD EPYC, AMD EPYC 9755).", "single point with PBEsol, 2 runs (258 atoms): 696 to 727 s each on 32 vCPUs (AMD EPYC, Intel Xeon)."]}